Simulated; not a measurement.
{"formula": "MgPt5Ge", "space_group": "P4/mmm", "property": "plasma frequency and Fermi velocity", "method": {"name": "r²SCAN", "program": "The DFT code and BoltzTraP2 26.3.1", "known_error": "In our tests on 28 metals, its plasma frequencies missed the measured ones by 13% in the median and were mostly too high, most of all in the magnets Fe and FeSn, at 1.7 and 2.6 times the measured."}, "notes": ["BoltzTraP2 interpolated the bands from 2856 irreducible k-points. The sums over the Fermi surface are at 300 K, without spin–orbit coupling. The plasma frequency is Drude's, unscreened. All electrons are taken to have one mean free path λ, which isn't calculated. Correlations that make electrons heavier are left out."], "structure": {"cell": {"a": 3.93, "c": 7.179}, "sites": [["Mg", "1a", 0, 0, 0], ["Pt", "1c", 0.5, 0.5, 0], ["Pt", "4i", 0, 0.5, 0.2798], ["Ge", "1d", 0.5, 0.5, 0.5]], "relaxed_in": "r²SCAN", "starting_structure": "a calculated one from the Alexandria database"}, "values": {"plasma_frequency_eV": 5.14, "rms_fermi_velocity_1e5_m_per_s": 5.19, "resistivity_times_mean_free_path_1e-16_ohm_m2": 10.9, "lowest_plasma_frequency_eV": 4.75, "highest_plasma_frequency_eV": 5.33, "resistivity_times_mean_free_path_along_best_axis_1e-16_ohm_m2": 10.5, "resistivity_times_mean_free_path_along_worst_axis_1e-16_ohm_m2": 12.0}, "ground_state": {"method": "r²SCAN", "program": "dft", "energy_above_hull_meV_per_atom": 0, "magnetic_order": "none"}, "notes_on_the_results": {"notes": ["The plasma frequency is 5.33 eV in the ab plane and 4.75 along c, with a root mean square of 5.14. On their own k-mesh, these sums have 0.59 states per eV and atom at the Fermi level.", "The resistivity times λ is 10.5 × 10⁻¹⁶ Ω m² in the ab plane and 12.0 along c, with a harmonic mean of 10.9."]}, "run_times": {"this_property": ["r²SCAN single point with band energies, 2 runs (7 atoms, 384 k-points): 12 s (bands at 75 k-points) and 12 s (bands at 192 k-points) on 4 vCPUs (AMD EPYC).", "r²SCAN single point with band energies, 8 runs (7 atoms, 384 k-points): from 9 s (bands at 320 k-points) to 22 s (bands at 1,155 k-points) on 16 vCPUs, summing to 2.0 min.", "BoltzTraP2, band interpolation and Boltzmann transport, 5 runs (7 atoms, 6 bands): from 7 s (75 irreducible k-points) to 70 s (2,856 irreducible k-points) on 4 vCPUs (AMD EPYC), summing to 1.9 min.", "Together these used 41 vCPU-minutes."]}}